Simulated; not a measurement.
{"formula": "SrCuSi4O10", "space_group": "P4/ncc", "property": "relaxed structure and formation energy", "method": {"name": "r²SCAN", "program": "dft", "known_error": "On oxides and halides in our tests, it missed measured formation enthalpies by 0.07 eV per atom and volumes by 1% on average. Its competing phases and elements may have used one too. Put on one zero, their energies agreed within 0.13 meV per atom in nine of ten, but about one magnetic run in fifty ended in another state."}, "notes": ["A learned potential took the relaxation's first steps, and DFT finished it. No distortion of lower symmetry was looked for, except any that an order of spins or orbitals brings, so the crystal may be unstable against one.", "The hull is built from a list of measured and predicted phases of these elements, in the same method. Most of those were relaxed by a learned potential and then loosely by DFT, which in a few left the potential's cell as it was.", "In our tests the cohesive energies of 22 transition metals missed by 0.4 eV per atom on average, and a compound carries its elements' errors in proportion.", "A label such as O1 counts that element's sites, in the structure's order.", "The formation energy is relative to fcc Sr (ferromagnetic in r²SCAN, unlike the real metal; the moments lower that metal by about 8 meV per Sr atom), fcc Cu, diamond Si and O₂ molecules.", "Our list of phases has no other structure of this formula, so none was compared.", "r²SCAN can choose the wrong magnetic order, or give one to a crystal that really has none."], "caution": "Some of these results are doubtful; see the notes after them.", "values": {"formation_energy_eV_per_atom": -2.813, "energy_above_hull_meV_per_atom": 5, "cohesive_energy_eV_per_atom": 6.11, "band_gap_eV": 2.16, "gap_is_direct": false, "least_direct_gap_eV": 2.88, "density_g_per_cm3": 3.3, "volume_Å3_per_atom": 13.33, "magnetic_order": "ferromagnetic", "kind_of_order_is_decided_in_this_method": false, "net_moment_μB_per_formula_unit": 1.0, "dimensions_of_bonding": 3, "is_polar": false, "nearest_neighbours_Å": {"Si–O": 1.59, "Cu–O": 1.92, "Sr–O": 2.53}, "neighbours": {"Sr": "8 O (4 at 2.53 and 4 at 2.76 Å)", "Cu": "4 O at 1.92 Å [CuO₄ square]", "Si": "4 O at 1.59 to 1.64 Å [SiO₄ tetrahedron, angles 104 to 115°]", "O1": "2 Si at 1.61 Å (177° apart)", "O2": "2 Si at 1.63 and 1.64 Å (149° apart) and 1 Sr at 2.76 Å", "O3": "1 Si at 1.59 Å, 1 Cu at 1.92 Å (Si–O–Cu 129°) and 1 Sr at 2.53 Å"}, "shortest_distances_of_other_pairs_Å": {"Si–Si": 3.15, "Cu–Si": 3.18, "Sr–Si": 3.31, "Sr–Cu": 3.94}, "lowest_mixture_of_other_formulas": [{"formula": "SiO2", "space_group": "P3_221", "share_of_atoms": 0.562, "formation_energy_eV_per_atom": -3.021, "structure_is_from": "the Materials Project"}, {"formula": "SrSiO3", "space_group": "C2/c", "share_of_atoms": 0.312, "formation_energy_eV_per_atom": -3.271, "structure_is_from": "the Materials Project"}, {"formula": "CuO", "space_group": "C2/c", "share_of_atoms": 0.125, "formation_energy_eV_per_atom": -0.771, "structure_is_from": "the Materials Project"}], "energy_above_that_mixture_meV_per_atom": 5}, "measured": ["Measured at 298 K: a = 7.370 Å and c = 15.600 Å (Qin et al., ACS Applied Materials & Interfaces, 2021; COD 4518663). The relaxed volume is 0.7% larger. In the measured cell, the relaxed fractional coordinates put every atom within 0.06 Å of its measured place.", "Measured: volume 13.24 Å³/atom (298 K, diffraction).", "Measured: volume 13.23 Å³/atom (diffraction)."], "structure": {"origin_choice": 2, "cell": {"a": 7.378, "c": 15.669}, "sites": [["Sr", "4b", 0.75, 0.25, 0], ["Cu", "4c", 0.25, 0.25, 0.0887], ["Si", "16g", 0.008, 0.069, 0.3495], ["O", "8f", 0.5341, 0.4659, 0.25], ["O", "16g", -0.0013, 0.2132, 0.8695], ["O", "16g", 0.0158, 0.1356, 0.0863]], "relaxed_in": "r²SCAN", "before_relaxation": {"source": "a measured one from the Crystallography Open Database", "space_group": "P4/ncc", "origin_choice": 2, "cell": {"a": 7.37, "c": 15.6}, "sites": [["Sr", "4b", 0.75, 0.25, 0], ["Cu", "4c", 0.25, 0.25, 0.0885], ["Si", "16g", 0.0085, 0.0711, 0.3483], ["O", "8f", 0.5353, 0.4647, 0.25], ["O", "16g", 0.0018, 0.2144, 0.8695], ["O", "16g", 0.0165, 0.129, 0.0878]]}}, "notes_on_the_results": {"notes": ["The lowest orders that were compared lie within 1 meV per magnetic atom of each other, so in this method the crystal would order only below about 10 K, if at all, unless other pairs of spins couple more strongly.", "Through its 8 O, Sr shares edges with 4 Si, and corners with 4 Cu and 4 Si. Through its 4 O, Cu shares corners with 4 Sr and 4 Si. Through its 4 O, Si shares an edge with 1 Sr, and corners with 1 Sr, 1 Cu and 3 Si (Si–O–Si 149 to 177°).", "The relaxed crystal is itself among the listed phases, one from the Materials Project, and the Materials Project or the COD lists a sample in its space group.", "The magnetic order is undecided, since the lowest states are too close to rank with confidence.", "The band gap runs from the top of the valence bands at Γ in the majority spin to the bottom of the conduction bands at M in the other. The least direct gap within one spin lies at M.", "Without a U, the gap in r²SCAN of a compound with moments on an open d shell can be several times too narrow."]}, "run_times": {"relaxation_and_ground_state": ["The learned potential PET-MAD, first guess at the structure, which DFT may not use (64 atoms): 15 s on 4 vCPUs (Intel Xeon).", "r²SCAN single point, 13 runs (spin-polarised): from 15 s (64 atoms, 18 k-points, light settings) to 72 s (64 atoms, 75 k-points) on 16 vCPUs (AMD EPYC), summing to 6.6 min.", "r²SCAN single point (64 atoms, 18 k-points, light settings): 24 s on 4 vCPUs (AMD EPYC).", "r²SCAN relaxation (64 atoms, 18 k-points, spin-polarised, 5 steps): 36 s on 16 vCPUs (AMD EPYC).", "r²SCAN single point with band energies, 2 runs (64 atoms, 75 k-points, spin-polarised): 55 s (bands at 14 k-points) and 62 s (bands at 16 k-points) on 16 vCPUs (AMD EPYC).", "Together these used 2.5 vCPU-hours."]}}